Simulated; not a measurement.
{"formula": "Tm(SO4)(OH)", "space_group": "P2_1/c", "property": "band gap", "method": {"name": "HSE06, without phonons or spin–orbit coupling", "program": "our DFT code"}, "notes": ["Real 4f levels can lie within the gap, and absorb light below it.", "The remaining notes are on the crystal's structure and ground state.", "Tm is calculated as trivalent, with its 4f electrons held in the core, so their moment and levels are left out. Its PAW file is pslibrary's, regenerated with an added f projector that was set by agreement with VASP.", "Tm's empty 4f level may really lie below the conduction band, and narrow the gap."], "values": {"band_gap_eV": 7.78, "gap_type": "direct", "valence_top_at": "Γ", "conduction_bottom_at": "Γ", "least_direct_gap_eV": 7.78}, "structure": {"cell": {"a": 7.862, "b": 10.849, "c": 10.793, "beta": 132.26}, "sites": [["Tm", "4e", 0.214, 0.0624, 0.3725], ["Tm", "4e", 0.2781, 0.5731, 0.5905], ["H", "4e", 0.0411, 0.1186, 0.8775], ["H", "4e", 0.448, 0.5866, 0.1416], ["S", "4e", 0.1347, 0.1688, 0.6357], ["S", "4e", 0.4117, 0.6923, 0.3673], ["O", "4e", 0.0311, 0.5432, 0.6305], ["O", "4e", 0.0497, 0.593, 0.9007], ["O", "4e", 0.1003, 0.2009, 0.1602], ["O", "4e", 0.1231, 0.1696, 0.494], ["O", "4e", 0.2333, 0.6275, 0.354], ["O", "4e", 0.3166, 0.7421, 0.2041], ["O", "4e", 0.3579, 0.1214, 0.7849], ["O", "4e", 0.4037, 0.1054, 0.0741], ["O", "4e", 0.4858, 0.011, 0.358], ["O", "4e", 0.5004, 0.7053, 0.9858]], "relaxed_in": "r²SCAN", "starting_structure": "a measured one from the Crystallography Open Database"}, "ground_state": {"method": "r²SCAN", "program": "our DFT code", "energy_above_hull_meV_per_atom": 0, "band_gap_eV": 6.54, "magnetic_order_without_4f_moments": "none"}, "notes_on_the_results": {"on_the_method": {"known_error": "In our tests on 19 crystals other than halides to which it gave over 6 eV, HSE06 missed the measured gap, mostly an edge of absorption, by 0.65 eV on average, and was usually too narrow."}}, "run_times": {"this_property": ["Our DFT code, HSE06 single point with band energies (64 atoms, 8 k-points, bands at 6 k-points): 6.6 min on 32 vCPUs (AMD EPYC)."]}}